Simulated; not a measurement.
{"formula": "Y2AuSi2", "space_group": "C2/m", "property": "magnetic ground state among collinear orders", "method": {"name": "r²SCAN", "program": "dft", "known_error": "On metals with no moment on V to Ni or in an f shell in our tests, it told rightly whether a magnet has a net moment or is an antiferromagnet in 4 of 7, gave moments to 7 of 18 that have no magnetic order, and made weak magnets' moments several times too large. Its competing phases and elements may have used any of our builds. Put on one zero, their energies agreed within 0.13 meV per atom in nine of ten, but about one magnetic run in fifty ended in another state."}, "notes": ["The moments are spins alone, and a site's is that within a sphere whose radius is about 0.4 of its atom's shortest bond.", "A label such as Y1 counts that element's sites, in the structure's order.", "The values with spin–orbit coupling rest on a further run, with no atom moved and the spins started along c. All the others leave it out."], "caution": "Some of these results are doubtful; see the notes after them.", "structure": {"cell": {"a": 10.559, "b": 4.289, "c": 10.291, "beta": 118.29}, "sites": [["Y", "4i", 0.0071, 0, 0.3228], ["Y", "4i", 0.1886, 0, 0.1012], ["Au", "4i", 0.2734, 0, 0.6539], ["Si", "4i", 0.3692, 0, 0.4375], ["Si", "4i", 0.4792, 0, 0.1094]], "relaxed_in": "r²SCAN", "starting_structure": "a calculated one from the Alexandria database"}, "values": {"magnetic_order": "ferromagnetic", "kind_of_order_is_decided_in_this_method": false, "net_moment_μB_per_formula_unit": 0.59, "magnetisation_T": 0.067, "site_moments_μB": {"Y1": 0.05, "Y2": 0.15}, "spin_polarisation_at_fermi_level_percent": -45, "with_spin_orbit": {"sizes_of_spin_moments_μB": {"Y": {"from": 0.06, "to": 0.16}}, "net_spin_moment_μB_per_formula_unit": 0.65}, "without_it_on_the_same_k_points": {"sizes_of_spin_moments_μB": {"Y": {"from": 0.06, "to": 0.16}}, "net_spin_moment_μB_per_formula_unit": 0.64}, "list_of_orders": [{"order": "parallel spins", "energy_meV_per_magnetic_atom": 0}, {"order": "no moments", "energy_meV_per_magnetic_atom": 22}]}, "ground_state": {"method": "r²SCAN", "program": "dft", "energy_above_hull_meV_per_atom": 42}, "notes_on_the_results": {"notes": ["By their coarse meshes of k-points, the list's energies can be several meV off.", "The polarisation is averaged over about 0.1 eV, and is negative since it favours the minority spin.", "The magnetic order is undecided, since a rougher run with opposed spins, which are slight within the atomic spheres, ended near or below parallel spins and wasn't followed up. The values are for the lowest of the other states. DFT often gives a metal weak moments that the real one lacks, so this one's may not be real.", "No state is clearly lower than this one, of those found from 14 collinear starts. The list's distances and energies, per magnetic atom, are from rougher runs with fewer k-points, on the structure relaxed from parallel spins. With the two compared states relaxed and with the full k-points, the best other state lies 15.3 meV per magnetic atom higher. Most of the moment lies outside the spheres of the atoms that count as magnetic, so these energies aren't couplings between those atoms' spins. One rougher run, whose opposed spins are slight within the atomic spheres, ended 0.2 meV per magnetic atom below parallel spins, and isn't counted among the other states. So parallel spins may lead by less or not at all. The atoms that count as magnetic here are half of the Y."]}}